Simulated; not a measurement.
{"fragment": "SiHCl2", "formula": "SiHCl2", "covered_by": "Mo*, 24 in the cell, or 17.7 a nm²", "face": "Mo₃Si(110)", "about": "Part of a network of reactions for the thermal atomic layer deposition of Mo3Si on itself. The slab was cut from the crystal at rev-vdW-DF2's lattice (a = 4.891 Å), and is 6.7 Å thick, with its lowest 44% of atoms held and Si outermost. In rev-vdW-DF2 it had the lowest surface energy of 15 endings of 5 low-index faces that aren't polar, each in its smallest cell, at chemical potentials midway between those of the film's equilibria with its two neighbouring solids. In rev-vdW-DF2's tests of this slab with Cl, CO and an adatom, a finer k-mesh than the energies' moved an energy of adsorption by up to 0.008 eV (0.5%), a wider cell (where the site was the same) by 0.005 eV (0.3%), and more held layers by 0.05 eV (3.1%), where the percentages are of those energies' mean size.", "method": "Plane-wave PAW DFT in our DFT code. rev-vdW-DF2 made the structures and vibrations, from starts that learned potentials proposed, and r²SCAN+rVV10, optB88-vdW and RPBE are single points on those structures. optB88-vdW is close kin to rev-vdW-DF2, so their agreement shows little. RPBE has no dispersion, so it binds large fragments too weakly, to the slab and to each other. A star marks what is adsorbed. Energies are electronic, with no zero-point energy unless they say so. PET-MAD ran with D3 dispersion. The slab is Mo48Si24, with its lowest 32 atoms held, in a cell of 1.35 nm² by 27.5 Å, with a dipole correction. Its k-mesh is 2×2 shifted for structures and 3×3 shifted for energies, which are extrapolated from a Gaussian smearing of 0.2 eV. Each energy had a search for lower electronic states. rev-vdW-DF2's also tested for a magnet, and the other methods have spin only where it found one. In a bond or a structure the slab's atoms are marked (s) and the layer's (l), and z is from the slab's highest atom under the layer alone. Atoms count as bonded within 1.22 times the sum of their covalent radii plus 0.1 Å, and hollows of different stacking aren't told apart. Wavenumbers are with the slab held still, so by the reduced mass the stretch of a bond to one of its atoms is too low, by up to about half where that atom is much the lighter. The layer is held still too, so the stretch of a heavy atom's bond to one of its light atoms can be several times too low. The layer serves as the surface. Its atoms stay near their places in the lowest arrangement found in which all touch the slab, and none of the slab's moves by over about 1.8 Å. Each energy is taken against that layer alone. Whatever the equation names is added to the whole layer. Whether such a layer would form, or last at a process's temperature, isn't tested here.", "the_layer_alone_in_rev-vdW-DF2": {"copies_by_their_bonds": {"Mo to 3 Mo and 3 Si": 8, "Mo to 2 Mo and 2 Si": 8, "Mo to 1 Si": 8}, "contacts_of_bonding_length_between_copies": {"Mo–Mo": 80}}, "known_errors": ["Against 9 binding energies of H, O and small molecules on Ru, Rh and Ir, derived from measurements, the mean absolute error was 0.33 eV (29% of the mean size) in rev-vdW-DF2, 0.49 (43%) in r²SCAN+rVV10, 0.33 (29%) in optB88-vdW and 0.29 (25%) in RPBE. In rev-vdW-DF2, all of them were too strong. RPBE's error is mostly that of NH₃ and two alkanes, which it binds too weakly or not at all. In rev-vdW-DF2, 7 differences between them of over 0.2 eV (0.61 on average) were 25% off, and 100% had the right sign. So rev-vdW-DF2 missed our pass mark (0.2 eV and 25%, with differences under 50% off and 85% right in sign). Trends between faces are barely tested. No measured case had a halogen, a precursor or a large ligand, or was on Mo or a compound.", "That check is of clean faces. Among spectators only two values were checked, water's binding among O on Ru and CO's barrier to burning among O on Rh (with 0.44 of a layer, against the measured 0.5), and the mean absolute error was 0.18 eV (20% of the mean size) in rev-vdW-DF2, 0.33 (37%) in r²SCAN+rVV10, 0.18 (21%) in optB88-vdW and 0.27 (30%) in RPBE. These are too few for a pass.", "A lower arrangement may exist. A fragment that is no step's reactant has seldom had such a start.", "Of 161 random states and tops on covered faces, a search twice as long from another seed found one lower by over 0.1 eV for 29 (18%), by 1.12 eV at most, and only a higher one for 25. It found one for 1 of the 2 that had none.", "In 14 random cases with no spin in the narrower cells, VASP's r²SCAN+rVV10 gave the saddles' heights over their two ends within 0.008 eV of this program's on average (1.0% of their mean size), and 0.04 eV at worst."], "search": "The learned potential PET-MAD relaxed 112 starts, and then 64 changes to the lowest. Another learned potential relaxed the lowest again, with more starts. DFT relaxed 3 of the proposed structures.", "reaction": "2 HCl(g) + SiH4(g) → SiHCl2* + 2.5 H2(g)", "its_energy_eV": {"covered": {"rev-vdW-DF2": -4.25, "r²SCAN+rVV10": -4.54, "optB88-vdW": -4.33, "RPBE": -3.28, "range": "1.26 eV, 31% of their mean size (0.29 eV without RPBE)", "signs": "agree"}, "clean": {"rev-vdW-DF2": -2.85, "r²SCAN+rVV10": -2.9, "optB88-vdW": -2.84, "RPBE": -2.02}}, "rise_from_the_clean_face_eV": {"rev-vdW-DF2": -1.39, "r²SCAN+rVV10": -1.64, "optB88-vdW": -1.49, "RPBE": -1.26, "range": "0.38 eV, 26% of their mean size (0.25 eV without RPBE)", "signs": "agree"}, "in_rev-vdW-DF2": {"bonded": "Cl to 1 Mo (×2); Si to 1 Mo", "bonded_on_the_clean_face": "Si to 2 Mo and 2 Si; H to 1 Mo", "bonds_to_the_slab_Å": {"Cl1–Mo(l)": [2.54], "Si2–Mo(l)": [2.49], "Cl4–Mo(l)": [2.54]}, "own_bonds_Å": {"Cl1–Si2": 2.23, "Si2–H3": 1.5, "Si2–Cl4": 2.23}, "bader_charge_e": -0.57, "bader_charges_e": {"Cl1": -0.7, "Si2": 1.46, "H3": -0.62, "Cl4": -0.7}, "work_function_eV": {"the_layer_alone": 4.19, "with_it": 4.23}, "wavenumbers_cm-1": "38 60 70 130 177 187 241 336 344 685 729 2088", "structure_Å": "Cl1 0.00 0.00 5.05; Si2 -0.67 2.11 4.76; H3 -0.37 2.52 6.17; Cl4 -2.88 2.04 5.05; Mo(l) 0.55 -0.23 2.57; Mo(l) -0.05 2.97 2.50; Mo(l) -3.28 2.47 2.57"}, "doubts": ["Some of these results are doubtful; see the notes after them."], "notes_on_the_results": {"doubts": ["In rev-vdW-DF2 2 of 3 starts of SiHCl2* didn't stay as they were. The lowest of those became SiCl* + Cl* + H*, 2.57 eV below the given state, which may be short-lived."]}, "run_times": ["a search for a fragment's layers with the learned potential PET-MAD (100 atoms): 3,486 s on 16 vCPUs (AMD EPYC).", "anneals by molecular dynamics, and relaxations with a learned potential, and not DFT (96 atoms): 92 s on one shared H100.", "relaxations with a learned potential, and not DFT, 2 runs (96 to 100 atoms): 1 to 23 s each on one shared H100.", "rev-vdW-DF2 relaxation of a slab in our DFT code, 7 runs (96 to 100 atoms): 214 to 1,147 s each on 16 vCPUs (AMD EPYC, Intel Xeon).", "rev-vdW-DF2 single point on a slab in our DFT code, with a search for lower electronic states, 4 runs (96 to 100 atoms): 47 to 1,520 s each on 16 vCPUs (AMD EPYC, Intel Xeon).", "a search for a fragment's poses with the learned potential PET-MAD (100 atoms): 1,089 s on 16 vCPUs (AMD EPYC).", "r²SCAN+rVV10 single point on a slab in our DFT code, with a search for lower electronic states, 2 runs (96 to 100 atoms): 262 to 383 s each on 16 vCPUs (AMD EPYC, Intel Xeon).", "optB88-vdW single point on a slab in our DFT code, with a search for lower electronic states, 2 runs (96 to 100 atoms): 112 to 114 s each on 16 vCPUs (Intel Xeon).", "RPBE single point on a slab in our DFT code, with a search for lower electronic states, 2 runs (96 to 100 atoms): 61 to 196 s each on 16 vCPUs (AMD EPYC, Intel Xeon).", "rev-vdW-DF2 force constants of an adsorbate by finite differences in our DFT code (100 atoms): 752 s on 16 vCPUs (Intel Xeon)."]}